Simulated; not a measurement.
{"formula": "BaSn2Sb2", "space_group": "R-3m", "property": "optical response and colour of a metal", "method": {"name": "r²SCAN+rVV10", "program": "dft", "known_error": "In our tests on 21 metals, its reflectance near 633 nm missed the measured one by 4 percentage points in the median, but by 19 to 28 in copper, TiN and AuAl₂, and in an earlier test by 38 in VN."}, "notes": ["The spectrum is that of independent particles, without local fields or spin–orbit coupling. The free electrons' damping isn't calculated, but taken as 0.1 eV. The transitions between bands are smeared by 0.1 eV, and their lifetimes, which would smooth peaks and dips, are left out.", "A reflectance is a flat surface's at normal incidence, and the colour is that of its mirror reflection in daylight. They and ε are means over polarisations. The film is free-standing and has that mean ε, and the sunlight is AM1.5G. The sphere is far smaller than the wavelength, and a value for a range is a mean over photon energy.", "Local fields would change ε most for light polarised perpendicular to its layers.", "The remaining notes are on the crystal's structure and ground state.", "The ground state's two gaps alone don't show whether spin–orbit coupling has inverted the bands."], "caution": "Some of these results are doubtful; see the notes after them.", "structure": {"cell": {"a": 4.494, "c": 33.429}, "sites": [["Ba", "3a", 0, 0, 0], ["Sn", "6c", 0, 0, 0.4454], ["Sb", "6c", 0, 0, 0.2646]], "relaxed_in": "r²SCAN+rVV10", "starting_structure": "a calculated one from the Alexandria database"}, "values": {"unscreened_plasma_energy_of_free_electrons_eV": null, "polarisation_of_plasmon_and_onset": "none, as they are those of the mean ε", "lowest_plasmon_eV": null, "interband_onset_eV": null, "reflectance_percent": {"450 nm": 49, "550 nm": 45, "633 nm": 45, "650 nm": 43}, "permittivity_at_633_nm": {"ε1": 21, "ε2": 11}, "interband_ε2": {"0.5 eV": 2.1, "0.75 eV": 2.3, "1 eV": 3.4, "1.25 eV": 5.2, "1.5 eV": 5.9, "2 eV": 13, "3 eV": 23, "5 eV": 5.5}, "colour_CIELAB": {"L*": 74, "a*": 1, "b*": -3, "C*": 3}, "sunlight_absorbed_by_an_opaque_piece_percent": 57, "daylight_through_a_10_nm_film_percent": 25, "width_of_hyperbolic_range_eV": 0.0, "absorption_of_a_small_sphere_in_water_um2_per_um3": {"400 to 700 nm": 7.4, "700 to 1350 nm": 1.7}, "mean_interband_ε2_from_800_to_2500_nm": 3.8}, "ground_state": {"method": "r²SCAN+rVV10", "program": "dft", "energy_above_hull_meV_per_atom": 106, "magnetic_order": "none"}, "notes_on_the_results": {"notes": ["In this method it is a semimetal, whose few free carriers depend on how the Fermi level is smeared. Their plasma energy comes out about 0.2 eV (0.1 across c and 0.2 along c), which is too rough to count as a value, and the plasmon gets none either.", "Up to 8 eV, the mean ε₂ of the transitions between bands has a local peak of 23 at 3.0 eV. It is already over 1 at 0.3 eV, the lowest energy that is looked at, so no onset is given.", "The absorption of a small sphere of it in water has no strong, clear peak between 0.5 and 5 eV, but rises to 90 μm² per μm³ by 5 eV. The sphere's plasmon needs ε₁ near −3.5 and a small ε₂.", "From 3.76 eV to 4.19 eV, ε₁ is negative for one polarisation and positive for another, and that is the widest of several such stretches. But to count as hyperbolic it has to be larger in size than ε₂ in both, and no such range is 0.05 eV wide. Within that stretch it comes nearest at 3.92 eV, where ε is −9.4 + 17i across c and 1.2 + 9.8i along c.", "The remaining notes are on the crystal's structure and ground state.", "Another structure of this formula, one from Alexandria in space group R-3m too but 13% smaller in volume, lies 105 meV per atom below the crystal.", "The ground state's bands, in r²SCAN+rVV10, touch or overlap only slightly, and that functional can close a real gap."]}, "run_times": {"this_property": ["r²SCAN+rVV10 single point with independent-particle optics (5 atoms, 200 k-points, 91 bands, k·p interpolation between the k-points): 50 s on 4 vCPUs (AMD EPYC)."]}}